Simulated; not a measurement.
{"formula": "La6BiO12", "space_group": "R-3", "property": "surface energy and work function", "of": {"face": "(2 1 -3 1)", "termination": "O, with O at 0.19 Å and 2 O at 0.35 Å beneath it as cut"}, "method": {"name": "r²SCAN on a slab", "program": "dft", "known_error": "In our r²SCAN tests on four faces of Fe and Ni, work functions were 0.25 to 1.0 eV too low, and Fe's mean surface energy matched measurement; other magnets' are untested."}, "notes": ["The slab was started in the crystal's magnetic order, and no other was tried at the face.", "The surface stress is rough: in our test on one face of a metal, it went from 0.8 to 1.9 N/m with the mesh and the thickness.", "The cut breaks 10.3 La–O (2.36 to 2.70 Å) and 2.1 Bi–O (2.13 Å) bonds per nm², for the two new faces together.", "The slab is bare and stoichiometric. A learned potential (PET-OMat) chose its cut and starting positions, from which r²SCAN relaxed it. A reconstruction may have been missed, and no other thickness was tried.", "The values leave out spin–orbit coupling.", "The remaining notes are on the crystal's structure and ground state.", "Without a U, r²SCAN can turn an insulating oxide or halide with moments into a metal.", "r²SCAN can give a metal moments that are too large, or that the real one lacks, and can choose the wrong order."], "values": {"surface_energy_J_per_m2": 0.68, "work_function_eV": 5.25, "tensile_surface_stress_averaged_over_directions_N_per_m": 1.0, "outer_atoms_move_out_from_slab_middle_A": {"O": -0.32}}, "structure": {"cell": {"a": 10.459, "c": 9.963}, "sites": [["La", "18f", 0.0495, 0.2576, 0.652], ["Bi", "3a", 0, 0, 0], ["O", "18f", 0.0371, 0.226, 0.4027], ["O", "18f", 0.0425, 0.1933, 0.8915]], "relaxed_in": "r²SCAN", "starting_structure": "a calculated one from the Alexandria database", "slab": {"atoms": 76, "thickness_A": 13.0, "surface_cell": {"a": 6.89, "b": 14.44, "gamma": 102.5}}}, "ground_state": {"method": "r²SCAN", "program": "dft", "energy_above_hull_meV_per_atom": 36, "magnetic_order": "ferromagnetic"}, "notes_on_the_results": {"notes": ["The slab has a gap of 0.15 eV, at whose middle the Fermi level is taken.", "The remaining notes are on the crystal's structure and ground state.", "The ground state's Fermi level lies less than 0.1 eV below a gap of about 2.4 eV, with 1 hole between them for every 19 atoms."]}, "run_times": {"this_property": ["The learned potential PET-OMat, first guess at the structure, which DFT may not use (19 atoms): 11 s on 4 vCPUs (Intel Xeon).", "The learned potential PET-OMat, screening and relaxations of candidate slabs, 6 runs: from 11 s (at most 96 atoms) to 4.4 min (at most 96 atoms, 13 faces) on 16 vCPUs (AMD EPYC), summing to 10 min.", "r²SCAN relaxation in a fixed cell, 3 runs (spin-polarised, cell with vacuum, 8 steps): from 7.6 min (76 atoms, 18 k-points) to 12 min (114 atoms, 12 k-points) on 16 vCPUs (AMD EPYC), summing to 30 min.", "r²SCAN single point, 6 runs (spin-polarised): from 2.0 min (19 atoms, 672 k-points) to 9.3 min (114 atoms, 24 k-points, cell with vacuum) on 16 vCPUs (AMD EPYC), summing to 31 min.", "r²SCAN single point with band energies, 3 runs (spin-polarised, cell with vacuum): from 6.9 min (76 atoms, 32 k-points, bands at 17 k-points) to 13 min (114 atoms, 24 k-points, bands at 11 k-points) on 16 vCPUs (AMD EPYC), summing to 33 min.", "Together these used 28 vCPU-hours.", "These runs were for 3 cuts of its faces together."]}}